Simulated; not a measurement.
{"formula": "Rb3Tl2AgCl6", "space_group": "C2/m", "property": "orbital make-up of the electronic states", "method": {"name": "r²SCAN+rVV10, with Löwdin's projections of the states", "program": "our DFT code", "known_error": "In our tests on 61 crystals, our DFT code and VASP agreed within 0.05 eV on a centre and 1 point on a share nine times in ten, but another choice of orbitals often changes a share by 10 to 60% of itself, and typically moves a centre by 0.1 eV, or by 0.3 for an early metal's d and 0.7 for a metal's p."}, "notes": ["Our DFT code projects the states on free atoms' orbitals, made orthogonal by Löwdin's method, and our own script averages over energy, so counts and shares are approximate.", "A shell's centre is the mean energy of the middle 80% of its filled states, over all its element's atoms, and its marks are the means around their 10% and 90% points. Its count includes its share of the bonds, so a formally empty shell has one too.", "Energies are from the valence-band top, and states are counted down to −12 eV, or −17 for Rb 4p, Tl 6s, Tl 6p and Cl 3p. A shell may have gaps between its marks, so its centre is a mean and needn't be a level. Weight in a distant band can pull a mark far out, and the centre too.", "The shares of the highest filled and the lowest empty state are means over any states that are degenerate with them. Those within 0.3 eV can differ, since a flatter band nearby can outweigh that state.", "The rest of the states lies in shells that aren't named, such as most elements' outer s, or in no orbital, as between the atoms. Most metals' empty p shells aren't projected on, so their neighbours' counts and shares take in part of that weight.", "These states are calculated without spin–orbit coupling, which would split Rb 4p and Tl 6p.", "The remaining notes are on the crystal's structure and ground state.", "r²SCAN+rVV10 puts Cu's and Ag's filled d levels too high, so such a compound's gap is typically 1 to 2 eV too narrow, and can close.", "With spin–orbit coupling a gap in r²SCAN+rVV10 is usually too narrow, so it needn't be nearer the real one than the gap without."], "caution": "The crystal's structure or ground state is in some doubt; see the notes after the results.", "structure": {"cell": {"a": 7.821, "b": 13.489, "c": 7.54, "beta": 110.35}, "sites": [["Rb", "2a", 0, 0, 0], ["Rb", "4g", 0, 0.3251, 0], ["Tl", "4h", 0, 0.1635, 0.5], ["Ag", "2d", 0, 0.5, 0.5], ["Cl", "4i", 0.2733, 0, 0.7336], ["Cl", "8j", 0.2738, 0.1526, 0.2756]], "relaxed_in": "r²SCAN+rVV10", "starting_structure": "a calculated one from the Alexandria database"}, "values": {"filled_shells": {"Rb 4p": {"electrons_per_atom": 6.0, "centre_eV": -9.45, "lower_mark_eV": -9.6, "upper_mark_eV": -9.4}, "Tl 6s": {"electrons_per_atom": 1.9, "centre_eV": -3.11, "lower_mark_eV": -4.3, "upper_mark_eV": -0.2}, "Tl 6p": {"electrons_per_atom": 0.8, "centre_eV": null, "lower_mark_eV": null, "upper_mark_eV": -1.5}, "Ag 4d": {"electrons_per_atom": 10.0, "centre_eV": -1.16, "lower_mark_eV": -2.5, "upper_mark_eV": -0.1}, "Cl 3p": {"electrons_per_atom": 5.6, "centre_eV": -1.77, "lower_mark_eV": -2.8, "upper_mark_eV": -0.5}}, "shares_within_0.3_eV_of_the_valence_band_top_percent": {"Cl 3p": 52, "Ag 4d": 32, "Tl 6s": 14, "the rest": 2}, "shares_within_0.3_eV_of_the_conduction_band_bottom_percent": {"Tl 6p": 60, "Cl 3p": 6, "Tl 6s": 1, "the rest": 33}, "shares_of_the_highest_filled_state_percent": {"Cl 3p": 48, "Ag 4d": 43, "Tl 6s": 7, "the rest": 2}, "shares_of_the_lowest_empty_state_percent": {"Tl 6p": 59, "Cl 3p": 5, "the rest": 36}}, "ground_state": {"method": "r²SCAN+rVV10", "program": "our DFT code", "energy_above_hull_meV_per_atom": 53, "magnetic_order": "none"}, "notes_on_the_results": {"notes": ["Part of Tl 6p lies far down, among the s bands, which pull its lower mark down to −14.0 eV, and can pull its centre too, which comes out at −4.46 eV, so neither is given as a value.", "The highest energy at which Rb 4p holds most of the states is −9.30 eV, and the next band begins 4.90 eV above that.", "The remaining notes are on the crystal's structure and ground state.", "The crystal's relaxation moved far from the starting structure."]}, "run_times": {"this_property": ["Our DFT code, r²SCAN+rVV10 single point with density of states (12 atoms, 4×4×4 k-mesh, 648-point k-mesh for the density of states): 36 s on 16 vCPUs (Intel Xeon)."]}}